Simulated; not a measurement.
{"series": "on bare TiN(100): SiH₂L₂ dissociates at its bond to L", "what_changes": "the ligand L", "about": "These values are gathered from the members' own records, and the series may have further members that aren't given here. A pair of members is compared in the methods that have both. The methods disagree on it if two put it in opposite orders, each by more than any stated margin, and it's otherwise too close to tell if one is within that margin. Signs are counted likewise. A percentage is null where the mean size is within the margin. Agreement between methods doesn't show that they're right.", "quantities": [{"quantity": "the barrier from the lowest earlier minimum on the surface to the saddle, in eV", "methods_and_checks": ["Plane-wave PAW DFT on slabs in the DFT code, with no zero-point terms. A learned potential proposed the structures, r²SCAN+rVV10 converged them, and any other method is a single point on those. This sort of step missed our check against measurements. Against 10 barriers from the gas to the dissociation of H₂, CH₄ and NH₃ on elemental metals, derived from experiments, r²SCAN+rVV10 was off by 0.34 eV on average (55% of their mean size), and too low in 9. Of 24 differences over 0.3 eV between those cases, r²SCAN+rVV10 had the right sign in 24, and was off by 0.26 eV (35%) on average. Most of the references are for a rigid face, where ours relaxes. That of H₂ on Ru is on the way in from the gas, where ours is a later saddle. No precursor was checked. RPBE has no dispersion term, so can put a state that dispersion binds, as it does a large adsorbed molecule, far too high. The methods' agreement is therefore also counted without it."], "members": [{"member": "Cl", "note": "Its own record lists a doubt. The program warned of one of its states in rev-vdW-DF2 and RPBE.", "r²SCAN+rVV10": 0.36, "rev-vdW-DF2": 0.34, "RPBE": 0.26}, {"member": "I", "note": "Its own record lists a doubt. In its adsorbed state a bond of the gas is already over 20% longer. The program warned of one of its states in rev-vdW-DF2 and RPBE.", "r²SCAN+rVV10": 0.1, "rev-vdW-DF2": 0.09, "RPBE": 0.19}, {"member": "NEt₂", "note": "Its own record lists a doubt. The program warned of one of its states in rev-vdW-DF2 and RPBE.", "r²SCAN+rVV10": 1.56, "rev-vdW-DF2": 1.47, "RPBE": 1.4}, {"member": "NHtBu", "note": "Its own record lists a doubt. Its saddle is very loose, or another motion's. The program warned of one of its states in rev-vdW-DF2 and RPBE.", "r²SCAN+rVV10": 1.29, "rev-vdW-DF2": 1.23, "RPBE": 1.16}], "agreement": {"margin": 0.03, "all methods but RPBE": {"on_each_member's_sign": {"agree": 4, "disagree": 0}, "on_each_pair's_order": {"agree": 6, "disagree": 0}}, "all methods": {"on_each_member's_sign": {"agree": 4, "disagree": 0}, "on_each_pair's_order": {"agree": 6, "disagree": 0}}, "rev-vdW-DF2 against r²SCAN+rVV10": {"on_each_member's_sign": {"agree": 4, "disagree": 0}, "on_each_pair's_order": {"agree": 6, "disagree": 0}, "mean_difference": -0.045, "mean_absolute_difference_as_percent_of_the_mean_size": 5.4, "mean_absolute_difference_in_changes_between_members_as_percent_of_their_mean_size": 5.3}, "RPBE against r²SCAN+rVV10": {"on_each_member's_sign": {"agree": 4, "disagree": 0}, "on_each_pair's_order": {"agree": 6, "disagree": 0}, "mean_difference": -0.075, "mean_absolute_difference_as_percent_of_the_mean_size": 14.5, "mean_absolute_difference_in_changes_between_members_as_percent_of_their_mean_size": 14.7}}}, {"quantity": "the largest rise on the whole way from the reactants to the products, any desorption included, in eV", "methods_and_checks": ["Plane-wave PAW DFT on slabs in the DFT code, with no zero-point terms. A learned potential proposed the structures, r²SCAN+rVV10 converged them, and any other method is a single point on those. This sort of step missed our check against measurements. Against 10 barriers from the gas to the dissociation of H₂, CH₄ and NH₃ on elemental metals, derived from experiments, r²SCAN+rVV10 was off by 0.34 eV on average (55% of their mean size), and too low in 9. Of 24 differences over 0.3 eV between those cases, r²SCAN+rVV10 had the right sign in 24, and was off by 0.26 eV (35%) on average. Most of the references are for a rigid face, where ours relaxes. That of H₂ on Ru is on the way in from the gas, where ours is a later saddle. No precursor was checked. RPBE has no dispersion term, so can put a state that dispersion binds, as it does a large adsorbed molecule, far too high. The methods' agreement is therefore also counted without it."], "members": [{"member": "Cl", "note": "Its own record lists a doubt. The program warned of one of its states in rev-vdW-DF2 and RPBE.", "r²SCAN+rVV10": 0.36, "rev-vdW-DF2": 0.34, "RPBE": 0.26}, {"member": "I", "note": "Its own record lists a doubt. In its adsorbed state a bond of the gas is already over 20% longer. The program warned of one of its states in rev-vdW-DF2 and RPBE.", "r²SCAN+rVV10": 0.1, "rev-vdW-DF2": 0.09, "RPBE": 0.19}, {"member": "NEt₂", "note": "Its own record lists a doubt. The program warned of one of its states in rev-vdW-DF2 and RPBE.", "r²SCAN+rVV10": 1.56, "rev-vdW-DF2": 1.47, "RPBE": 1.62}, {"member": "NHtBu", "note": "Its own record lists a doubt. Its saddle is very loose, or another motion's. The program warned of one of its states in rev-vdW-DF2 and RPBE.", "r²SCAN+rVV10": 1.29, "rev-vdW-DF2": 1.23, "RPBE": 1.28}], "agreement": {"margin": 0.03, "all methods but RPBE": {"on_each_member's_sign": {"agree": 4, "disagree": 0}, "on_each_pair's_order": {"agree": 6, "disagree": 0}}, "all methods": {"on_each_member's_sign": {"agree": 4, "disagree": 0}, "on_each_pair's_order": {"agree": 6, "disagree": 0}}, "rev-vdW-DF2 against r²SCAN+rVV10": {"on_each_member's_sign": {"agree": 4, "disagree": 0}, "on_each_pair's_order": {"agree": 6, "disagree": 0}, "mean_difference": -0.045, "mean_absolute_difference_as_percent_of_the_mean_size": 5.4, "mean_absolute_difference_in_changes_between_members_as_percent_of_their_mean_size": 5.3}, "RPBE against r²SCAN+rVV10": {"on_each_member's_sign": {"agree": 4, "disagree": 0}, "on_each_pair's_order": {"agree": 6, "disagree": 0}, "mean_difference": 0.01, "mean_absolute_difference_as_percent_of_the_mean_size": 7.9, "mean_absolute_difference_in_changes_between_members_as_percent_of_their_mean_size": 12.1}}}, {"quantity": "the saddle's energy from the gas, in eV", "methods_and_checks": ["Plane-wave PAW DFT on slabs in the DFT code, with no zero-point terms. A learned potential proposed the structures, r²SCAN+rVV10 converged them, and any other method is a single point on those. This sort of step missed our check against measurements. Against 10 barriers from the gas to the dissociation of H₂, CH₄ and NH₃ on elemental metals, derived from experiments, r²SCAN+rVV10 was off by 0.34 eV on average (55% of their mean size), and too low in 9. Of 24 differences over 0.3 eV between those cases, r²SCAN+rVV10 had the right sign in 24, and was off by 0.26 eV (35%) on average. Most of the references are for a rigid face, where ours relaxes. That of H₂ on Ru is on the way in from the gas, where ours is a later saddle. No precursor was checked. RPBE has no dispersion term, so can put a state that dispersion binds, as it does a large adsorbed molecule, far too high. The methods' agreement is therefore also counted without it."], "members": [{"member": "Cl", "note": "Its own record lists a doubt. The program warned of one of its states in rev-vdW-DF2 and RPBE.", "r²SCAN+rVV10": -1.44, "rev-vdW-DF2": -1.16, "RPBE": -0.01}, {"member": "I", "note": "Its own record lists a doubt. In its adsorbed state a bond of the gas is already over 20% longer. The program warned of one of its states in rev-vdW-DF2 and RPBE.", "r²SCAN+rVV10": -2.47, "rev-vdW-DF2": -2.1, "RPBE": -0.91}, {"member": "NEt₂", "note": "Its own record lists a doubt. The program warned of one of its states in rev-vdW-DF2 and RPBE.", "r²SCAN+rVV10": -1.18, "rev-vdW-DF2": -0.85, "RPBE": 1.62}, {"member": "NHtBu", "note": "Its own record lists a doubt. Its saddle is very loose, or another motion's. The program warned of one of its states in rev-vdW-DF2 and RPBE.", "r²SCAN+rVV10": -1.25, "rev-vdW-DF2": -0.92, "RPBE": 1.28}], "agreement": {"margin": 0.03, "all methods but RPBE": {"on_each_member's_sign": {"agree": 4, "disagree": 0}, "on_each_pair's_order": {"agree": 6, "disagree": 0}}, "all methods": {"on_each_member's_sign": {"agree": 1, "disagree": 2, "too_close_to_tell": 1}, "on_each_pair's_order": {"agree": 6, "disagree": 0}}, "rev-vdW-DF2 against r²SCAN+rVV10": {"on_each_member's_sign": {"agree": 4, "disagree": 0}, "on_each_pair's_order": {"agree": 6, "disagree": 0}, "mean_difference": 0.328, "mean_absolute_difference_as_percent_of_the_mean_size": 20.7, "mean_absolute_difference_in_changes_between_members_as_percent_of_their_mean_size": 6.7}, "RPBE against r²SCAN+rVV10": {"on_each_member's_sign": {"agree": 1, "disagree": 2, "too_close_to_tell": 1}, "on_each_pair's_order": {"agree": 6, "disagree": 0}, "mean_difference": 2.08, "mean_absolute_difference_as_percent_of_the_mean_size": 131.2, "mean_absolute_difference_in_changes_between_members_as_percent_of_their_mean_size": 125.1}}}, {"quantity": "the adsorption energy, in eV", "methods_and_checks": ["Plane-wave PAW DFT on slabs in the DFT code, with no zero-point terms. A learned potential proposed the structures, r²SCAN+rVV10 converged them, and any other method is a single point on those. This sort of step missed our check against measurements. Against 10 barriers from the gas to the dissociation of H₂, CH₄ and NH₃ on elemental metals, derived from experiments, r²SCAN+rVV10 was off by 0.34 eV on average (55% of their mean size), and too low in 9. Of 24 differences over 0.3 eV between those cases, r²SCAN+rVV10 had the right sign in 24, and was off by 0.26 eV (35%) on average. Most of the references are for a rigid face, where ours relaxes. That of H₂ on Ru is on the way in from the gas, where ours is a later saddle. No precursor was checked. RPBE has no dispersion term, so can put a state that dispersion binds, as it does a large adsorbed molecule, far too high. The methods' agreement is therefore also counted without it."], "members": [{"member": "Cl", "note": "Its own record lists a doubt. The program warned of one of its states in RPBE.", "r²SCAN+rVV10": -1.8, "rev-vdW-DF2": -1.49, "RPBE": -0.26}, {"member": "I", "note": "Its own record lists a doubt. In its adsorbed state a bond of the gas is already over 20% longer. The program warned of one of its states in rev-vdW-DF2 and RPBE.", "r²SCAN+rVV10": -2.57, "rev-vdW-DF2": -2.18, "RPBE": -1.09}, {"member": "NEt₂", "note": "Its own record lists a doubt. The program warned of one of its states in rev-vdW-DF2 and RPBE.", "r²SCAN+rVV10": -2.74, "rev-vdW-DF2": -2.31, "RPBE": 0.22}, {"member": "NHtBu", "note": "Its own record lists a doubt. The program warned of one of its states in rev-vdW-DF2 and RPBE.", "r²SCAN+rVV10": -2.53, "rev-vdW-DF2": -2.15, "RPBE": 0.13}], "agreement": {"margin": 0.03, "all methods but RPBE": {"on_each_member's_sign": {"agree": 4, "disagree": 0}, "on_each_pair's_order": {"agree": 5, "disagree": 0, "too_close_to_tell": 1}}, "all methods": {"on_each_member's_sign": {"agree": 2, "disagree": 2}, "on_each_pair's_order": {"agree": 1, "disagree": 4, "too_close_to_tell": 1}}, "rev-vdW-DF2 against r²SCAN+rVV10": {"on_each_member's_sign": {"agree": 4, "disagree": 0}, "on_each_pair's_order": {"agree": 5, "disagree": 0, "too_close_to_tell": 1}, "mean_difference": 0.377, "mean_absolute_difference_as_percent_of_the_mean_size": 15.7, "mean_absolute_difference_in_changes_between_members_as_percent_of_their_mean_size": 12.9}, "RPBE against r²SCAN+rVV10": {"on_each_member's_sign": {"agree": 2, "disagree": 2}, "on_each_pair's_order": {"agree": 2, "disagree": 4}, "mean_difference": 2.16, "mean_absolute_difference_as_percent_of_the_mean_size": 89.6, "mean_absolute_difference_in_changes_between_members_as_percent_of_their_mean_size": 194.4}}}, {"quantity": "the reaction energy, in eV", "methods_and_checks": ["Plane-wave PAW DFT on slabs in the DFT code, with no zero-point terms. A learned potential proposed the structures, r²SCAN+rVV10 converged them, and any other method is a single point on those. This sort of step missed our check against measurements. Against 10 barriers from the gas to the dissociation of H₂, CH₄ and NH₃ on elemental metals, derived from experiments, r²SCAN+rVV10 was off by 0.34 eV on average (55% of their mean size), and too low in 9. Of 24 differences over 0.3 eV between those cases, r²SCAN+rVV10 had the right sign in 24, and was off by 0.26 eV (35%) on average. Most of the references are for a rigid face, where ours relaxes. That of H₂ on Ru is on the way in from the gas, where ours is a later saddle. No precursor was checked. RPBE has no dispersion term, so can put a state that dispersion binds, as it does a large adsorbed molecule, far too high. The methods' agreement is therefore also counted without it."], "members": [{"member": "Cl", "note": "Its own record lists a doubt. The program warned of one of its states in rev-vdW-DF2 and RPBE.", "r²SCAN+rVV10": -1.94, "rev-vdW-DF2": -1.61, "RPBE": -0.71}, {"member": "I", "note": "Its own record lists a doubt. In its adsorbed state a bond of the gas is already over 20% longer. The program warned of one of its states in rev-vdW-DF2 and RPBE.", "r²SCAN+rVV10": -2.54, "rev-vdW-DF2": -2.14, "RPBE": -0.95}, {"member": "NEt₂", "note": "Its own record lists a doubt. The program warned of one of its states in rev-vdW-DF2 and RPBE.", "r²SCAN+rVV10": -1.53, "rev-vdW-DF2": -1.17, "RPBE": 1.16}, {"member": "NHtBu", "note": "Its own record lists a doubt. The program warned of one of its states in rev-vdW-DF2 and RPBE.", "r²SCAN+rVV10": -1.48, "rev-vdW-DF2": -1.11, "RPBE": 1.08}], "agreement": {"margin": 0.03, "all methods but RPBE": {"on_each_member's_sign": {"agree": 4, "disagree": 0}, "on_each_pair's_order": {"agree": 6, "disagree": 0}}, "all methods": {"on_each_member's_sign": {"agree": 2, "disagree": 2}, "on_each_pair's_order": {"agree": 5, "disagree": 1}}, "rev-vdW-DF2 against r²SCAN+rVV10": {"on_each_member's_sign": {"agree": 4, "disagree": 0}, "on_each_pair's_order": {"agree": 6, "disagree": 0}, "mean_difference": 0.365, "mean_absolute_difference_as_percent_of_the_mean_size": 19.5, "mean_absolute_difference_in_changes_between_members_as_percent_of_their_mean_size": 6.1}, "RPBE against r²SCAN+rVV10": {"on_each_member's_sign": {"agree": 2, "disagree": 2}, "on_each_pair's_order": {"agree": 5, "disagree": 1}, "mean_difference": 2.02, "mean_absolute_difference_as_percent_of_the_mean_size": 107.7, "mean_absolute_difference_in_changes_between_members_as_percent_of_their_mean_size": 149.0}}}]}